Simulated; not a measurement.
{"formula": "La10Sn3Sb3", "space_group": "P-62m", "property": "relaxed structure and formation energy", "method": {"name": "r²SCAN", "program": "dft", "known_error": "On alloys and other crystals with few anions or none in our tests, it missed measured formation enthalpies by 0.05 eV per atom and volumes by 1.5% on average. Its competing phases and elements may have used any of our builds. Put on one zero, their energies agreed within 0.13 meV per atom in nine of ten, but about one magnetic run in fifty ended in another state."}, "notes": ["A learned potential took the relaxation's first steps, and DFT finished it. No distortion of lower symmetry was looked for, except any that an order of spins or orbitals brings, so the crystal may be unstable against one.", "The values with spin–orbit coupling rest on a further run, with no atom moved and the spins started along c. All the others leave it out.", "The hull is built from a list of measured and predicted phases of these elements, in the same method. Most of those were relaxed by a learned potential and then loosely by DFT, which in a few left the potential's cell as it was.", "The states at the Fermi level are averaged over about 0.1 eV.", "A label such as La1 counts that element's sites, in the structure's order.", "The formation energy is relative to double hcp La, grey Sn and rhombohedral Sb.", "Our list of phases has no other structure of this formula, so none was compared.", "r²SCAN puts grey tin, the reference for Sn, about 0.1 eV per atom too far below white tin, the metal (against the real difference in Mehl et al., arXiv:2010.07168). So a metal's formation energy can be about 0.1 eV too high for each Sn atom, as our fit to measured intermetallics also finds, with a wide scatter. That changes its energy above the hull only where elemental Sn is a competing phase.", "r²SCAN can give a metal moments that are too large, or that the real one lacks, and can choose the wrong order."], "values": {"formation_energy_eV_per_atom": -1.008, "energy_above_hull_meV_per_atom": 8, "cohesive_energy_eV_per_atom": 4.55, "band_gap_eV": 0.0, "states_at_fermi_level_per_eV_per_atom": 0.63, "unenhanced_sommerfeld_coefficient_mJ_per_K2_per_mol_of_atoms": 1.49, "density_g_per_cm3": 6.44, "volume_Å3_per_atom": 34.03, "magnetic_order": "ferromagnetic", "kind_of_order_is_decided_in_this_method": true, "net_moment_μB_per_formula_unit": 6.42, "formation_energy_with_spin_orbit_eV_per_atom": -1.011, "band_gap_with_spin_orbit_eV": 0.0, "states_at_fermi_level_with_spin_orbit_per_eV_per_atom": 0.62, "dimensions_of_bonding": 3, "is_polar": false, "nearest_neighbours_Å": {"La–Sb": 3.25, "La–Sn": 3.27, "La–La": 3.37}, "neighbours": {"La1": "3 Sn (2 at 3.27 and 1 at 3.43 Å), 2 Sb at 3.60 Å and 10 La (4 at 3.99, 4 at 4.21 and 2 at 4.32 Å)", "La2": "3 Sb (2 at 3.25 and 1 at 3.44 Å), 2 Sn at 3.60 Å and 10 La (4 at 4.00, 4 at 4.21 and 2 at 4.33 Å)", "La3": "8 La (2 at 3.37 to 3.42 and 6 at 3.99 to 4.00 Å), 3 Sn at 3.44 Å and 3 Sb at 3.45 Å", "Sn": "9 La at 3.27 to 3.60 Å", "Sb": "9 La at 3.25 to 3.60 Å"}, "lowest_mixture_of_other_formulas": [{"formula": "La2Sb", "space_group": "I4/mmm", "share_of_atoms": 0.562, "formation_energy_eV_per_atom": -1.083, "structure_is_from": "the Materials Project"}, {"formula": "La4Sn3", "space_group": "I-43d", "share_of_atoms": 0.438, "formation_energy_eV_per_atom": -0.931, "structure_is_by_analogy": true}], "energy_above_that_mixture_meV_per_atom": 8}, "structure": {"cell": {"a": 9.622, "c": 6.791}, "sites": [["La", "3f", 0.259, 0, 0], ["La", "3g", 0.74, 0, 0.5], ["La", "4h", "1/3", "2/3", 0.2485], ["Sn", "3f", 0.6158, 0, 0], ["Sb", "3g", 0.3821, 0, 0.5]], "relaxed_in": "r²SCAN", "before_relaxation": {"source": "a calculated one from the Alexandria database", "space_group": "P-62m", "cell": {"a": 9.595, "c": 6.736}, "sites": [["La", "3f", 0.2561, 0, 0], ["La", "3g", 0.7457, 0, 0.5], ["La", "4h", "1/3", "2/3", 0.2553], ["Sn", "3f", 0.6152, 0, 0], ["Sb", "3g", 0.3831, 0, 0.5]]}}, "notes_on_the_results": {"notes": ["The relaxed crystal is itself among the listed phases, one from Alexandria."]}, "run_times": {"relaxation_and_ground_state": ["The learned potential PET-MAD, first guess at the structure, which DFT may not use (16 atoms): 11 s on 4 vCPUs (AMD EPYC).", "r²SCAN single point, 2 runs (16 atoms): 28 s (96 k-points, light settings) and 2.4 min (36 k-points, spin-polarised) on 4 vCPUs (AMD EPYC).", "r²SCAN single point, 9 runs (spin-polarised): from 37 s (16 atoms, 96 k-points, light settings) to 1.7 min (32 atoms, 48 k-points, light settings) on 16 vCPUs (AMD EPYC), summing to 11 min.", "r²SCAN relaxation, 2 runs (spin-polarised): 1.7 min (16 atoms, 96 k-points, 6 steps) and 2.4 min (32 atoms, 48 k-points, 7 steps) on 16 vCPUs (AMD EPYC).", "r²SCAN single point with band energies (16 atoms, 200 k-points, bands at 68 k-points, spin-polarised): 2.5 min on 16 vCPUs (AMD EPYC).", "r²SCAN single point with density of states (16 atoms, 45 k-points, 360-point k-mesh for the density of states, spin-polarised): 60 s on 16 vCPUs (AMD EPYC).", "r²SCAN+SOC single point with density of states (16 atoms, 45 k-points, 360-point k-mesh for the density of states): 2.4 min on 16 vCPUs (AMD EPYC).", "Together these used 5.8 vCPU-hours."]}}